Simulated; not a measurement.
{"formula": "Sc4RhPd3", "space_group": "P4/mmm", "property": "plasma frequency and Fermi velocity", "method": {"name": "r²SCAN", "program": "The DFT code and BoltzTraP2 26.3.1", "known_error": "In our tests on 28 metals, its plasma frequencies missed the measured ones by 13% in the median and were mostly too high, most of all in the magnets Fe and FeSn, at 1.7 and 2.6 times the measured."}, "notes": ["BoltzTraP2 interpolated the bands from 156 irreducible k-points. The sums over the Fermi surface are at 300 K, without spin–orbit coupling. The plasma frequency is Drude's, unscreened. All electrons are taken to have one mean free path λ, which isn't calculated. Correlations that make electrons heavier are left out."], "structure": {"cell": {"a": 3.255, "c": 13.243}, "sites": [["Sc", "2g", 0, 0, 0.1206], ["Sc", "2g", 0, 0, 0.3735], ["Rh", "1c", 0.5, 0.5, 0], ["Pd", "1d", 0.5, 0.5, 0.5], ["Pd", "2h", 0.5, 0.5, 0.2476]], "relaxed_in": "r²SCAN", "starting_structure": "a calculated one from the Alexandria database"}, "values": {"plasma_frequency_eV": 5.6, "rms_fermi_velocity_1e5_m_per_s": 6.03, "resistivity_times_mean_free_path_1e-16_ohm_m2": 10.0, "lowest_plasma_frequency_eV": 5.44, "highest_plasma_frequency_eV": 5.89, "resistivity_times_mean_free_path_along_best_axis_1e-16_ohm_m2": 9.7, "resistivity_times_mean_free_path_along_worst_axis_1e-16_ohm_m2": 10.2}, "ground_state": {"method": "r²SCAN", "program": "dft", "energy_above_hull_meV_per_atom": 4, "magnetic_order": "none"}, "notes_on_the_results": {"notes": ["The plasma frequency is 5.44 eV in the ab plane and 5.89 along c, with a root mean square of 5.60. On their own k-mesh, these sums have 0.58 states per eV and atom at the Fermi level.", "The resistivity times λ is 10.2 × 10⁻¹⁶ Ω m² in the ab plane and 9.70 along c, with a harmonic mean of 10.0."]}, "run_times": {"this_property": ["r²SCAN single point with band energies, 2 runs (8 atoms, 288 k-points): 18 s (bands at 70 k-points) and 23 s (bands at 156 k-points) on 4 vCPUs.", "r²SCAN single point with band energies (8 atoms, 288 k-points, bands at 320 k-points): 14 s on 16 vCPUs (AMD EPYC).", "BoltzTraP2, band interpolation and Boltzmann transport, 2 runs (8 atoms): 13 s (8 bands, 70 irreducible k-points) and 14 s (7 bands, 156 irreducible k-points) on 4 vCPUs (AMD EPYC).", "Together these used 8.3 vCPU-minutes."]}}